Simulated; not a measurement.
{"formula": "AcAuGe", "space_group": "P6_3/mmc", "property": "relaxed structure and formation energy", "method": {"name": "r²SCAN", "program": "our DFT code", "known_error": "On alloys and other crystals with few anions or none in our tests, it missed measured formation enthalpies by 0.05 eV per atom and volumes by 1.5% on average."}, "notes": ["A learned potential took the relaxation's first steps, and DFT finished it. No distortion of lower symmetry was looked for, except any that an order of spins or orbitals brings, so the crystal may be unstable against one.", "The values with spin–orbit coupling rest on a further run, with no atom moved. All the others leave it out. In our tests on six compounds, our DFT code and VASP differed by 0.01 eV per atom on average in the coupling's effect on the formation energy.", "The hull is built from a list of measured and predicted phases of these elements, in the same method. Most of those were relaxed by a learned potential and then loosely by DFT, which in a few left the potential's cell as it was.", "In our tests the cohesive energies of 22 transition metals missed by 0.4 eV per atom on average, and a compound carries its elements' errors in proportion.", "The states at the Fermi level are averaged over about 0.1 eV.", "The formation energy is relative to fcc Ac, fcc Au and diamond Ge.", "Our list of phases has no other structure of this formula, so none was compared.", "Actinium has no stable isotope, so this crystal is radioactive."], "values": {"formation_energy_eV_per_atom": -0.951, "energy_above_hull_meV_per_atom": 0, "cohesive_energy_eV_per_atom": 4.56, "band_gap_eV": 0.0, "states_at_fermi_level_per_eV_per_atom": 0.19, "unenhanced_sommerfeld_coefficient_mJ_per_K2_per_mol_of_atoms": 0.44, "density_g_per_cm3": 10.6, "volume_Å3_per_atom": 25.94, "magnetic_order": "none", "formation_energy_with_spin_orbit_eV_per_atom": -0.967, "band_gap_with_spin_orbit_eV": 0.0, "states_at_fermi_level_with_spin_orbit_per_eV_per_atom": 0.21, "dimensions_of_bonding": 3, "is_polar": false, "nearest_neighbours_Å": {"Au–Ge": 2.63, "Ac–Au": 3.41}, "neighbours": {"Ac": "6 Au at 3.41 Å and 6 Ge at 3.41 Å", "Au": "3 Ge at 2.63 Å and 6 Ac at 3.41 Å", "Ge": "3 Au at 2.63 Å and 6 Ac at 3.41 Å"}, "lowest_mixture_of_other_formulas": [{"formula": "Ac3Au2Ge4", "space_group": "C2/m", "share_of_atoms": 0.75, "formation_energy_eV_per_atom": -0.89, "structure_is_from": "OQMD"}, {"formula": "AcAu2", "space_group": "P6/mmm", "share_of_atoms": 0.25, "formation_energy_eV_per_atom": -0.919, "structure_is_by_analogy": true}], "energy_above_that_mixture_meV_per_atom": -54}, "structure": {"cell": {"a": 4.547, "c": 8.693}, "sites": [["Ac", "2a", 0, 0, 0], ["Au", "2c", "1/3", "2/3", 0.25], ["Ge", "2d", "1/3", "2/3", 0.75]], "relaxed_in": "r²SCAN", "before_relaxation": {"source": "a calculated one from the Alexandria database", "space_group": "P6_3/mmc", "cell": {"a": 4.605, "c": 8.556}, "sites": [["Ac", "2a", 0, 0, 0], ["Au", "2c", "1/3", "2/3", 0.25], ["Ge", "2d", "1/3", "2/3", 0.75]]}}, "notes_on_the_results": {"notes": ["The relaxed crystal is itself among the listed phases, one built by analogy with a form of LaAuGe.", "No lower state came from starting with parallel spins.", "Its electrons could fill whole bands, but these overlap the next by at least 0.70 eV."]}, "run_times": {"relaxation_and_ground_state": ["The learned potential PET-MAD, first guess at the structure, which DFT may not use (6 atoms): 10 s on 4 vCPUs (AMD EPYC).", "Our DFT code, r²SCAN single point, 5 runs (6 atoms): from 12 s (256 k-points, light settings) to 2.3 min (256 k-points, spin-polarised, light settings) on 4 vCPUs (Intel Xeon), summing to 4.9 min.", "Our DFT code, r²SCAN relaxation (6 atoms, 320 k-points, 4 steps): 47 s on 4 vCPUs (Intel Xeon).", "Our DFT code, r²SCAN relaxation (6 atoms, 726 k-points, 4 steps): 25 s on 16 vCPUs (Intel Xeon).", "Our DFT code, r²SCAN single point with band energies (6 atoms, 405 k-points, bands at 147 k-points): 36 s on 4 vCPUs (Intel Xeon).", "Our DFT code, r²SCAN single point with density of states (6 atoms, 196 k-points, 1,568-point k-mesh for the density of states): 29 s on 4 vCPUs (Intel Xeon).", "Our DFT code, r²SCAN+SOC single point with density of states (6 atoms, 196 k-points, 1,568-point k-mesh for the density of states): 98 s on 16 vCPUs (Intel Xeon).", "Together these used 60 vCPU-minutes."]}}